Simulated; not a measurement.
{"formula": "Y8PtGa2", "space_group": "C2/m", "property": "magnetic ground state among collinear orders", "method": {"name": "r²SCAN", "program": "dft", "known_error": "On metals with no moment on V to Ni or in an f shell in our tests, it told rightly whether a magnet has a net moment or is an antiferromagnet in 4 of 7, gave moments to 7 of 18 that have no magnetic order, and made weak magnets' moments several times too large. Its competing phases and elements may have used any of our builds. Put on one zero, their energies agreed within 0.13 meV per atom in nine of ten, but about one magnetic run in fifty ended in another state."}, "notes": ["The values leave out spin–orbit coupling."], "values": {"magnetic_order": "none", "kind_of_order_is_decided_in_this_method": true, "net_moment_μB_per_formula_unit": 0.0}, "structure": {"cell": {"a": 18.898, "b": 4.921, "c": 6.609, "beta": 103.7}, "sites": [["Y", "4i", 0.0894, 0, 0.4523], ["Y", "4i", 0.1559, 0, 0.9873], ["Y", "4i", 0.2872, 0, 0.6687], ["Y", "4i", 0.4726, 0, 0.2122], ["Pt", "2a", 0, 0, 0], ["Ga", "4i", 0.3158, 0, 0.2441]], "relaxed_in": "r²SCAN", "starting_structure": "a calculated one from the Alexandria database"}, "ground_state": {"method": "r²SCAN", "program": "dft", "energy_above_hull_meV_per_atom": 83}, "notes_on_the_results": {"notes": ["No lower state came from starting with parallel or opposed spins. The first, coarse run had moments, which died in the relaxation."]}}